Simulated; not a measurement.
{"formula": "Sr2MgGe2O7", "space_group": "P-42_1m", "property": "point defect", "of": {"defect": "Gd on Sr's site"}, "method": {"name": "r²SCAN supercell at one k-point, searched from several starting structures in PBEsol, corrected for its size, and set against HSE06's band edges, with the 4f electrons of Gd held in the core, as many as Gd³⁺ has", "program": "VASP 6.6.1, with our DFT code for the band edges and the permittivity, and pydefect 0.10.1 for the correction", "known_error": "This sort of defect wasn't checked systematically, but donors' levels deeper than 0.1 eV were 0.4 eV from measured ones on average, and anion vacancies' 0.6 eV; any level at which the 4f shell of Gd gains or loses an electron is missing, and so is any charge that needs one; formation energies were 0.5 eV off for Schottky and Frenkel pairs, nearly all in halides, and a like calculation of neutral oxygen vacancies was 0.8 eV off."}, "notes": ["Charges from +1 to −1 were calculated, in a supercell of 48 atoms whose images lie 9.8 Å apart. There, at one mean-value k-point, away from Γ, VASP relaxed ten defect structures with PBEsol, and then, with r²SCAN, the best at each charge that the defect held. A relaxation stops, often at its first step in the second functional, once it is predicted to gain under 4 meV more in the first or 8 meV in the second, and that gain is counted. One that runs out of steps may have up to 50 meV left. The size correction (after Kumagai and Oba) uses a static permittivity of 7.1 to 9.6 by axis.", "Only the nearest neighbours are listed, so longer bonds may be left out.", "The remaining notes are on the crystal's structure and ground state.", "The gap in r²SCAN is typically 20 to 30% too narrow, by our tests."], "caution": "Some of these results are doubtful; see the notes after them.", "structure": {"cell": {"a": 8.175, "c": 5.318}, "sites": [["Sr", "4e", 0.1652, 0.6652, 0.4917], ["Mg", "2a", 0, 0, 0], ["Ge", "4e", 0.3572, 0.8572, 0.0505], ["O", "2c", 0, 0.5, 0.817], ["O", "4e", 0.3615, 0.8615, 0.7261], ["O", "8f", 0.0816, 0.1783, 0.7949]], "relaxed_in": "r²SCAN", "starting_structure": "a calculated one from the Materials Project"}, "values": {"stable_charges": null, "transition_levels": null}, "ground_state": {"method": "r²SCAN", "program": "our DFT code", "energy_above_hull_meV_per_atom": 0, "magnetic_order": "none"}, "notes_on_the_results": {"notes": ["The band edges are HSE06's, by our DFT code, 5.5 eV apart. Aligned by the mean electrostatic potential, HSE06's valence-band top lies 0.80 eV below r²SCAN's, and its conduction-band bottom 0.30 eV above r²SCAN's, whose gap is 4.39 eV with the supercell's settings. Unless it is said below, a deep level stays put while those edges move, so its depth changes by that edge's shift.", "The defect's levels aren't settled, since at a charge of −1 the whole cell rearranged. Started from the same rearrangement, the perfect supercell gains nothing that matters in PBEsol, so the rearrangement is the defect's own, and reaches too far for this cell.", "The study goes on without counting those runs of the defect, so none of the numbers below is settled. That leaves no calculated state at a charge of −1, though one there may be stable. It may lie far lower, so any formation energy below may be far too high, and any charge beyond those that were calculated is a guess. As the Fermi level rises through the gap, the defect's charge goes from +1 to 0. (+1/0) lies 4.60 eV above the valence-band top and 0.89 eV below the conduction-band bottom: its electron traps itself on and around one Ge (one with 4 O neighbours). That comes from the closed shell's own orbital, counted from the band edge, which avoids the self-interaction that spreads such a carrier. This level moves with that edge, so HSE06's shift is no part of its depth. In our tests an electron that spreads this far over its neighbours came out up to 1 eV deeper than in HSE06, where that charge often wasn't stable.", "At a charge of +1, it has 8 O at 2.38 to 2.73 Å, where Sr had 8 O at 2.57 to 2.88 Å. At a charge of 0 the defect has the trapped electron. 31% of its orbital is on one Ge, with 56% in all on three O nearby. The Ge's 4 bonds to O, of 1.74 to 1.82 Å, lengthen by between 0.08 and 0.17 Å. The Ge moves 0.33 Å relative to those neighbours.", "Formation energy, not settled: −0.58 eV with the Fermi level in mid-gap (−3.32 eV at the valence-band top and 1.28 eV at the conduction-band bottom), under the conditions of growth that favour the defect most, with chemical potentials, counted from the elements at 0 K, of −5.21 eV for Gd and −3.86 eV for Sr, in equilibrium with elemental Ge, solid Mg₂GeO₄ from the Materials Project, solid Sr₃Gd₂Ge₃O₁₂ (structure by analogy) and solid SrMgGe₂O₆ (structure by analogy). Where the energy is below zero, the defect would form until it had moved the Fermi level.", "At a charge of 0 the defect can capture a hole from the valence-band top, which frees 4.60 eV. Its luminescence isn't settled, since its levels aren't, so these numbers are only for information. The atoms then move, by 3.6 amu^½ Å in mass-weighted distance, and give 2.11 eV to phonons, so the emission peaks at 2.49 eV. Of that relaxation, 0.37 eV is the correction for the cell's size, mostly for the ions' polarisation beyond it. The motion and its forces are only those within the cell. By the forces that set off that motion, the phonons' mean energy is 52 meV, and so the Huang–Rhys factor is 40. That makes the band 0.78 eV wide at half its height in the cold, and 0.89 eV at 300 K. The two states' parabolas cross 0.74 eV up, which is the classical barrier to capture without light. Any error in HSE06's gap passes into these energies.", "At a charge of −1 at least one starting structure didn't settle, or rearranged the whole cell, and is left out. The 4f electrons of Gd are held in the core, so any band edge, level or trapping that they would bring is left out. At a charge of −1 the extra electrons spread widely from each of the search's usual starting structures that settled in PBEsol, whose conduction band lies too low. So four distorted starting structures were relaxed again at a k-point where that band lies 0.77 eV higher. The lowest structure that kept those electrons localised is the best at that charge back at the usual k-point, but its distortion reaches too far for this cell. A DX centre isn't ruled out.", "These further numbers aren't settled. A state at a charge of −1 isn't counted, since the whole cell rearranged. If it is counted, then by r²SCAN's own states, at +1 and −1, without the trapped one, (+1/−1) lies 0.72 eV below the conduction-band bottom."]}, "run_times": {"this_property": ["Our DFT code, r²SCAN single point (24 atoms, 24 k-points): 16 s on 4 vCPUs (AMD EPYC).", "Our DFT code, HSE06 single point with band energies (24 atoms, 16 k-points, bands at 2 k-points): 69 s on 16 vCPUs (AMD EPYC).", "Our DFT code, r²SCAN single point with band energies (24 atoms, 54 k-points, bands at 4 k-points): 33 s on 4 vCPUs (AMD EPYC).", "Our DFT code, r²SCAN DFPT Γ-point phonons, permittivity and Born charges with their ground state (24 atoms, 24 k-points, further k-points of its own for the field's response): 78 s on 16 vCPUs (AMD EPYC).", "pydefect, finite-size charge corrections, 19 runs: 2 to 3 s each on 4 vCPUs (AMD EPYC), summing to 47 s.", "Its runs, timed or not, include those on the perfect crystal, and any on an element, but not those behind its hull of competing phases."]}}